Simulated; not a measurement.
{"formula": "C14H14N2O4Zn", "space_group": "P-1", "property": "spin–orbit splittings at the band edges", "method": {"name": "r²SCAN with spin–orbit coupling", "program": "dft", "known_error": "In our tests on 11 semiconductors with no atom heavier than tellurium, r²SCAN's split-off energies were typically 5% under the measured ones (in Carrier and Wei, arXiv:cond-mat/0403409), while its gaps are usually too narrow, and its spin splittings have had only one test against measurement (Sakano et al., arXiv:1205.3005)."}, "notes": ["The bands, and so the gap, were made self-consistent with spin–orbit coupling, with no atom moved.", "The crystal has an inversion, which with time reversal keeps every level twofold, so no band's spins are split.", "Coordinates of k are in the reciprocal axes of the conventional cell.", "The remaining notes are on the crystal's structure and ground state.", "The gap in r²SCAN+rVV10 is typically 20 to 30% too narrow, by our tests."], "structure": {"cell": {"a": 7.723, "b": 8.936, "c": 10.418, "alpha": 108.5, "beta": 98.66, "gamma": 99.49}, "sites": [["N", "2i", 0.1524, 0.1764, 0.3315], ["N", "2i", 0.1751, 0.7959, 0.9642], ["H", "2i", 0.0149, 0.3677, 0.0004], ["H", "2i", 0.0386, 0.5904, 0.2193], ["H", "2i", 0.0422, 0.9694, 0.6201], ["H", "2i", 0.0476, 0.7633, 0.3976], ["H", "2i", 0.3195, 0.3379, 0.8556], ["H", "2i", 0.3412, 0.3408, 0.2966], ["H", "2i", 0.3515, 0.5651, 0.5116], ["H", "2i", 0.367, 0.7372, 0.6921], ["H", "2i", 0.37, 0.9382, 0.9099], ["H", "2i", 0.3554, 0.1364, 0.6077], ["H", "2i", 0.3857, 0.4255, 0.0403], ["H", "2i", 0.4678, 0.8366, 0.4804], ["H", "2i", 0.4958, 0.2824, 0.9493], ["H", "2i", 0.4737, 0.6812, 0.3277], ["Zn", "2i", 0.1667, 0.9834, 0.1503], ["C", "2i", 0.0421, 0.2679, 0.5394], ["C", "2i", 0.0448, 0.1507, 0.4155], ["C", "2i", 0.0543, 0.5247, 0.8039], ["C", "2i", 0.066, 0.6491, 0.9267], ["C", "2i", 0.1551, 0.422, 0.5801], ["C", "2i", 0.1619, 0.5508, 0.7126], ["C", "2i", 0.2336, 0.1819, 0.9664], ["C", "2i", 0.2587, 0.3241, 0.3687], ["C", "2i", 0.2632, 0.4486, 0.4896], ["C", "2i", 0.2775, 0.7032, 0.7536], ["C", "2i", 0.2799, 0.8206, 0.8785], ["C", "2i", 0.3659, 0.3154, 0.9503], ["C", "2i", 0.3866, 0.883, 0.2942], ["C", "2i", 0.5022, 0.8126, 0.3789], ["O", "2i", 0.1006, 0.1049, 0.8683], ["O", "2i", 0.2172, 0.8286, 0.2658], ["O", "2i", 0.2677, 0.1582, 0.0798], ["O", "2i", 0.4555, 0.9923, 0.2533]], "relaxed_in": "r²SCAN+rVV10", "starting_structure": "a measured one from the Crystallography Open Database"}, "values": {"r²SCAN_gap_without_the_coupling_eV": 2.51, "r²SCAN_gap_with_the_coupling_eV": 2.5, "valence_top_at": "near k = (0.21, 0.21, −0.25)", "conduction_bottom_at": "Γ", "valence_spin_splitting_meV": 0, "valence_spin_splitting_coefficient_α_eV_Å": 0, "conduction_spin_splitting_meV": 0, "conduction_spin_splitting_coefficient_α_eV_Å": 0}, "ground_state": {"method": "r²SCAN+rVV10", "program": "dft", "energy_above_hull_meV_per_atom": 161, "magnetic_order": "none"}, "notes_on_the_results": {"notes": ["Without the coupling, neither edge is a threefold level that lies clear of the other bands, so no split-off energy is given."]}, "run_times": {"this_property": ["r²SCAN single point, 2 runs (70 atoms): 11 s (18 k-points) and 24 s (72 k-points) on 16 vCPUs (AMD EPYC).", "r²SCAN single point with band energies, 3 runs (70 atoms, 18 k-points): from 12 s (bands at 15 k-points) to 27 s (bands at 76 k-points) on 16 vCPUs (AMD EPYC), summing to 63 s.", "r²SCAN+SOC single point with band energies (70 atoms, 18 k-points, with a search for the band edges over many further k-points): 40 s on 16 vCPUs (AMD EPYC).", "Together these used 37 vCPU-minutes."]}}